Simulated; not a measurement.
{"material": "amorphous Zr₅₁Hf₃₅Zn₁₄ oxide", "family": "optical oxide films and glasses", "design": {"base": "Zr", "second": "Hf", "second_percent": 35, "third": "Zn", "third_percent": 14, "fourth": null, "fourth_percent": 0}, "nominal_atomic_percent": {"Hf": 12.24, "O": 65.03, "Zn": 4.9, "Zr": 17.83}, "method": "One cell of this glass, which learned potentials quenched from the melt and DFT then relaxed. One cell's values scatter about the glass's. Springs kept the hot anions from pairing. So fast a quench leaves more disorder than a real glass has, and the composition may really crystallise or unmix. VASP then calculated the cells in r²SCAN+rVV10 at one k-point, without spin. A cell counts as relaxed if no force is over 0.15 eV/Å. A learned potential proposes how the ions follow a strain or a field, and directions in which it slides are pinned. That can leave one cell's modulus a fifth too high. The moduli are Voigt's averages, an upper bound. Neighbours are counted within 1.32 times the cation's usual distance to its three nearest anions, and their means are over the cations. The mean bond length averages each kind of bond's median. The formation energy is from the elements' crystals and molecules, whose runs had their own cutoff and k-meshes, with no correction. The electrons' responses are plain r²SCAN's. The spectrum is of independent electrons on a finer mesh, with the empty bands raised by HSE06's shift. Tauc's line is fitted where α is 30,000 to 200,000 per cm, and no gap is given where it ends well below the cells' lowest transitions. The index is at 633 nm, from ε∞ in a finite field, with that spectrum's dispersion.", "check_against_measurements": {"summary": "Against measurements on dense films and bulk glasses of oxides and oxynitrides, this method's mean error, and its root-mean-square error in a change, were: density 1% low and 5% (45 cases); Young's modulus 18% low and 21% (29 cases); index 1% high and 3% (34 cases); dielectric constant κ 3% low and 37% (76 cases); Tauc gap 13% low and 23% (31 cases, and 1 with no value). Over amorphous materials of all sorts, they were 1% high and 2% for 50 bond lengths, and 1% high and 13% for 53 coordination numbers. No formation energy or thermal conductivity was compared.", "properties": {"density": {"bar": "met", "least_change_taken_as_resolved": "12%"}, "Young's modulus": {"bar": "missed, with an error in a change of 21% (23% among films), against a bar of 11% and 64% for predicting no change", "least_change_taken_as_resolved": "26%"}, "refractive index": {"bar": "missed, with an error in a change of 4.1% among films, against a bar of 3.5% and 19% for predicting no change", "least_change_taken_as_resolved": "7%"}, "dielectric constant κ": {"bar": "missed, with an error in a change of 37% (45% among films), against a bar of 15% and 90% for predicting no change", "least_change_taken_as_resolved": "57%"}, "Tauc gap": {"bar": "missed, with an error in a change of 23%, against a bar of 9% and 39% for predicting no change", "least_change_taken_as_resolved": "26%"}, "mean bond length": {"bar": "missed, with an error in a change of 2.7% among films, against a bar of 2% and 22% for predicting no change", "least_change_taken_as_resolved": "4%"}, "mean coordination number": {"bar": "missed, with an error in a change of 13% (15% among films), against a bar of 10% and 69% for predicting no change", "least_change_taken_as_resolved": "17%"}}}, "known_limit": "In the comparison with measurements, five of nine films with much La or Zr had a calculated κ of 1.6 to 1.8 times the measured one, though two of LaLuO₃ had a third too little. So a rise in κ that comes from adding either may not be real.", "atoms_in_the_cell": {"Hf": 13, "O": 67, "Zn": 5, "Zr": 18}, "density_g_per_cm3": 7.013, "youngs_modulus_gpa": 132.726, "mean_coordination": 6.083, "mean_bond_length_angstrom": 2.105, "formation_energy_ev_per_atom": -3.47, "static_dielectric_constant": 20.606, "refractive_index": 2.135, "tauc_gap_ev": 5.217, "bulk_modulus_gpa": 109.868, "shear_modulus_gpa": 51.101, "electronic_dielectric_constant": 4.415, "hse06_gap_between_levels_at_gamma_ev": 5.146, "failures": [], "structure_from_the_learned_potential": {"cubic_cell_side_angstrom": 10.844, "positions_angstrom": {"Hf": [[4.985, 7.958, 7.921], [0.095, 0.501, 2.088], [5.527, 4.668, 8.297], [5.472, 10.105, 5.295], [5.522, 9.982, 10.534], [4.568, 5.018, 0.916], [6.508, 2.588, 0.031], [8.042, 9.605, 2.479], [7.883, 4.201, 5.726], [10.626, 6.254, 5.33], [10.194, 3.424, 0.546], [9.206, 5.996, 2.406], [8.73, 0.572, 10.512]], "O": [[0.93, 5.071, 3.959], [8.664, 3.993, 1.947], [8.695, 6.945, 0.715], [1.678, 9.932, 6.702], [10.834, 5.362, 1.237], [7.205, 8.843, 9.694], [0.507, 8.131, 5.419], [9.104, 10.49, 8.862], [4.925, 0.915, 0.69], [2.925, 8.132, 8.294], [6.381, 4.81, 10.404], [0.202, 2.526, 2.417], [1.39, 6.107, 6.566], [4.301, 0.754, 6.096], [8.756, 5.533, 4.37], [7.298, 9.676, 4.436], [8.438, 2.441, 4.752], [6.839, 0.572, 6.519], [3.454, 1.29, 8.779], [3.406, 2.008, 3.367], [1.956, 3.664, 7.728], [4.801, 8.035, 10.035], [3.607, 4.331, 4.719], [1.58, 10.077, 9.63], [5.56, 7.324, 4.073], [9.458, 10.057, 1.073], [6.649, 8.563, 6.691], [10.711, 7.135, 3.229], [9.396, 0.074, 3.493], [6.287, 3.786, 4.367], [8.637, 6.633, 9.128], [5.779, 6.519, 1.455], [3.322, 6.853, 1.081], [5.704, 3.426, 1.703], [9.914, 4.327, 6.5], [9.002, 7.064, 6.404], [2.715, 7.559, 3.537], [3.856, 4.885, 9.845], [10.445, 4.73, 9.65], [2.833, 4.581, 2.014], [10.221, 1.044, 6.342], [7.447, 3.966, 7.703], [7.6, 1.219, 1.463], [10.468, 8.348, 8.719], [4.472, 9.843, 3.51], [10.525, 1.361, 0.177], [1.507, 10.418, 3.091], [8.51, 2.712, 10.33], [3.707, 9.467, 0.92], [4.957, 10.084, 8.428], [5.993, 1.206, 3.925], [1.531, 6.552, 9.697], [5.072, 3.147, 6.853], [2.012, 0.871, 1.109], [0.54, 1.451, 8.434], [4.158, 8.718, 6.07], [8.227, 7.746, 3.129], [5.405, 2.839, 9.28], [0.909, 7.922, 0.806], [6.262, 6.541, 8.559], [9.294, 9.629, 6.514], [1.431, 3.213, 10.698], [4.224, 6.004, 7.111], [1.517, 2.582, 5.242], [6.738, 0.735, 9.736], [6.371, 9.199, 1.421], [6.628, 5.78, 5.929]], "Zn": [[0.986, 8.791, 3.718], [3.146, 10.648, 7.572], [4.924, 5.72, 4.978], [8.932, 4.78, 8.489], [2.788, 4.782, 6.384]], "Zr": [[8.586, 0.357, 5.426], [1.88, 4.633, 9.423], [10.423, 6.924, 10.233], [3.645, 0.378, 2.175], [2.274, 7.977, 6.386], [7.463, 7.425, 5.067], [1.817, 3.359, 3.416], [4.533, 8.013, 2.452], [8.466, 8.458, 8.03], [4.698, 2.514, 4.926], [2.539, 8.313, 10.361], [7.291, 2.564, 3.03], [1.626, 6.369, 2.227], [1.866, 1.238, 9.981], [0.358, 2.738, 6.755], [6.88, 6.933, 10.516], [0.024, 10.361, 7.801], [5.462, 1.309, 7.958]]}}, "structure_relaxed_by_dft": {"cubic_cell_side_angstrom": 10.828, "positions_angstrom": {"Hf": [[4.981, 7.961, 7.917], [0.102, 0.48, 2.051], [5.521, 4.689, 8.27], [5.468, 10.099, 5.278], [5.511, 9.98, 10.515], [4.547, 5.012, 0.909], [6.514, 2.619, 0.017], [8.034, 9.565, 2.473], [7.853, 4.173, 5.725], [10.606, 6.214, 5.348], [10.187, 3.416, 0.53], [9.173, 5.971, 2.42], [8.71, 0.564, 10.482]], "O": [[0.916, 5.052, 3.964], [8.618, 3.978, 1.93], [8.677, 6.964, 0.749], [1.682, 9.877, 6.698], [10.797, 5.348, 1.251], [7.179, 8.854, 9.676], [0.513, 8.085, 5.431], [9.078, 10.466, 8.825], [4.918, 0.924, 0.677], [2.922, 8.105, 8.295], [6.36, 4.822, 10.399], [0.173, 2.51, 2.399], [1.362, 6.067, 6.623], [4.295, 0.761, 6.089], [8.742, 5.498, 4.387], [7.296, 9.664, 4.418], [8.411, 2.421, 4.748], [6.836, 0.582, 6.505], [3.459, 1.306, 8.74], [3.391, 2.004, 3.365], [1.96, 3.626, 7.706], [4.799, 8.027, 10.034], [3.594, 4.325, 4.691], [1.616, 10.063, 9.641], [5.557, 7.333, 4.085], [9.428, 10.029, 1.055], [6.638, 8.559, 6.685], [10.687, 7.107, 3.239], [9.403, 0.059, 3.47], [6.274, 3.79, 4.341], [8.613, 6.645, 9.151], [5.77, 6.494, 1.485], [3.316, 6.839, 1.088], [5.676, 3.421, 1.694], [9.896, 4.311, 6.502], [8.98, 7.022, 6.424], [2.708, 7.534, 3.562], [3.842, 4.899, 9.813], [10.432, 4.754, 9.644], [2.806, 4.565, 1.988], [10.254, 1.004, 6.289], [7.445, 3.965, 7.711], [7.586, 1.21, 1.444], [10.459, 8.341, 8.714], [4.488, 9.829, 3.495], [10.517, 1.346, 0.159], [1.529, 10.383, 3.053], [8.517, 2.703, 10.297], [3.717, 9.454, 0.937], [4.952, 10.078, 8.434], [5.972, 1.199, 3.917], [1.521, 6.558, 9.726], [5.098, 3.174, 6.82], [2.016, 0.924, 1.112], [0.535, 1.43, 8.416], [4.156, 8.736, 6.079], [8.217, 7.715, 3.155], [5.397, 2.861, 9.257], [0.899, 7.927, 0.84], [6.257, 6.552, 8.552], [9.277, 9.59, 6.488], [1.419, 3.228, 10.658], [4.202, 6.015, 7.083], [1.532, 2.576, 5.226], [6.733, 0.756, 9.717], [6.389, 9.157, 1.389], [6.6, 5.753, 5.94]], "Zn": [[0.953, 8.786, 3.731], [3.148, 10.627, 7.551], [4.921, 5.702, 4.945], [8.957, 4.848, 8.414], [2.779, 4.757, 6.367]], "Zr": [[8.587, 0.348, 5.403], [1.866, 4.65, 9.378], [10.401, 6.935, 10.251], [3.647, 0.388, 2.171], [2.288, 7.924, 6.374], [7.449, 7.406, 5.078], [1.801, 3.345, 3.385], [4.514, 8.0, 2.457], [8.445, 8.453, 8.027], [4.679, 2.512, 4.907], [2.546, 8.3, 10.355], [7.277, 2.561, 3.01], [1.611, 6.359, 2.233], [1.875, 1.249, 9.957], [0.366, 2.71, 6.738], [6.866, 6.942, 10.527], [0.024, 10.326, 7.771], [5.468, 1.327, 7.945]]}}, "run_times": ["melt and quench on the learned potential PET-MAD-S 1.6 (with VASP's single points, to correct its pressure), 6 runs (100 to 103 atoms): 6,151 to 8,101 s each on 4 vCPUs (AMD EPYC).", "r²SCAN+rVV10 relaxation in VASP, 6 runs (100 to 103 atoms): 479 to 2,205 s each on 16 vCPUs (AMD EPYC, Intel Xeon).", "r²SCAN response to a field in VASP, 4 runs (100 to 103 atoms): 944 to 2,025 s each on 16 vCPUs (AMD EPYC, Intel Xeon).", "r²SCAN+rVV10 force constants in VASP, 4 runs (100 to 103 atoms): 1,011 to 1,507 s each on 16 vCPUs (AMD EPYC, Intel Xeon).", "r²SCAN+rVV10 elastic constants in VASP, 6 runs (100 to 103 atoms): 1,952 to 6,869 s each on 16 vCPUs (AMD EPYC, Intel Xeon).", "HSE06 levels in VASP, 4 runs (100 to 103 atoms): 171 to 365 s each on 16 vCPUs (AMD EPYC, Intel Xeon).", "r²SCAN optical spectrum in VASP, 4 runs (100 to 103 atoms): 532 to 1,374 s each on 16 vCPUs (AMD EPYC)."]}